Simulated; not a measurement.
{"material": "GaN with Zn on 8.33% of the cation sites and Ta on 4.17% of the cation sites, stress-free", "series": ["GaN with 4 X on cation sites and 2 Ta on cation sites, in a cell of 48 formula units, stress-free: the element X changes", "GaN with 4 Zn on cation sites and 2 X on cation sites, in a cell of 48 formula units, stress-free: the element X changes", "GaN with 2n Zn on cation sites and n Ta on cation sites, in a cell of 48 formula units, stress-free: the number n changes"], "method": "Plane-wave PAW DFT in our DFT code, with static nuclei, in a neutral periodic cell of 48 formula units, Ga42Zn4Ta2N48. Structures were searched with the learned potential PET-MAD, which also proposed the steps, and relaxed on r²SCAN+rVV10's forces at the k-point (¼, ¼, ¼). Values in r²SCAN, PBEsol and LDA are each relaxed again in that functional, on its own lattice, and HSE06's are single points on the r²SCAN+rVV10 structures. Energies, gaps and charges are taken on four k-points that include Γ, after a search for lower electronic states, which also tries spin in the main method, and in the others if the gap is narrow. A gap is between the last filled and the first empty level there, a defect's included. The smooth cutoff is centred at 570 eV, or 510 eV in HSE06. The cell's size and c/a are free, and it keeps its hexagonal or cubic shape. The cations are in one fixed quasi-random arrangement. Coordinations are Hoppe's effective ones, with their weighted bond lengths. The layered structure is the wurtzite's own cell, relaxed with each column's mean buckling held at zero, so it needn't be a minimum. Rock salt and zinc blende have a quasi-random arrangement of their own. Two cells' levels are lined up by the mean electrostatic potential at their N atoms. There is no vibrational, surface or interface energy.", "known_errors": ["The checks against measurements give mean differences, for r²SCAN+rVV10 unless another method is named. Our marks were set beforehand. A value's is in brackets, and changes between compositions or stresses have to be within 50% of their size, with 80% going the right way.", "The lattice constant a, against AlScN and GaScN films: 0.8% off on 13 values (mark 1%); the changes are 31% off; 9 of 9 go the right way. This met our marks.", "The ratio c/a, against AlScN, AlBN, GaScN and ZnMgO films: 0.9% off on 20 values (mark 1.5%); the changes are 33% off; 12 of 12 go the right way. This met our marks.", "The HSE06 gap, against AlScN, AlBN, AlYN and ZnMgO films: 12% off on 13 values (mark 10%); the changes are 39% off; 7 of 8 go the right way. This missed our marks.", "The dopant's share past which rock salt is lower than wurtzite, against where it first appears in films: 33% off on 4 values (mark 25%). This missed our marks. It's 49% against 35 to 40% in AlScN, 37% against 58% in ZnMgO, and 19% against 30% in AlCrN.", "Other dopants weren't checked, nor the effects of vacancies or strain.", "VASP's r²SCAN+rVV10 differs by 1% on 7 energies (of 339 meV per formula unit on average).", "In undoped crystals, on 33 energies (of 350 meV per formula unit on average), the differences from the RPA are 3% for r²SCAN+rVV10, 5% for r²SCAN, 9% for PBEsol, 6% for LDA and 4% for HSE06.", "A doped cell's stress-free phases are searched twice, the second time harder. So a lower form may remain.", "Another quasi-random arrangement of the dopants changed 36 energies between phases by 5% on average, and 27 meV per formula unit at most."], "energy_over_the_wurtzite_phase_meV_per_formula_unit": {"layered hexagonal (held flat)": {"r²SCAN+rVV10": 415.2, "r²SCAN": 420.9, "PBEsol": 394.2, "LDA": 409.8, "HSE06": 415.1, "methods_agree_on_the_sign": "yes"}, "rock salt": {"r²SCAN+rVV10": 788.1, "r²SCAN": 843.5, "PBEsol": 759.7, "LDA": 777.1, "HSE06": 847.3, "methods_agree_on_the_sign": "yes"}, "zinc blende": {"r²SCAN+rVV10": 47.8, "r²SCAN": 47.8, "PBEsol": 43.5, "LDA": 44.2, "HSE06": 53.8, "methods_agree_on_the_sign": "yes"}}, "lowest_of_these": {"r²SCAN+rVV10": "wurtzite", "r²SCAN": "wurtzite", "PBEsol": "wurtzite", "LDA": "wurtzite", "HSE06": "wurtzite"}, "changes": {"from": "GaN, stress-free", "the layered hexagonal (held flat) phase's energy over the wurtzite phase's, in meV per formula unit": {"r²SCAN+rVV10": -75.0, "r²SCAN": -74.5, "PBEsol": -73.9, "LDA": -77.2, "HSE06": -74.6, "methods_agree_on_the_sign": "yes"}, "the rock salt phase's energy over the wurtzite phase's, in meV per formula unit": {"r²SCAN+rVV10": -103.2, "r²SCAN": -103.6, "PBEsol": -100.8, "LDA": -103.5, "HSE06": -107.8, "methods_agree_on_the_sign": "yes"}, "the zinc blende phase's energy over the wurtzite phase's, in meV per formula unit": {"r²SCAN+rVV10": 34.1, "r²SCAN": 33.8, "PBEsol": 31.9, "LDA": 33.4, "HSE06": 34.9, "methods_agree_on_the_sign": "yes"}, "the wurtzite phase's gap, in eV": {"r²SCAN+rVV10": -0.3, "r²SCAN": -0.29, "PBEsol": -0.27, "LDA": -0.3, "HSE06": -0.28, "methods_agree_on_the_sign": "yes"}, "the wurtzite phase's last filled and first empty levels, in eV": {"HSE06": [0.26, -0.02]}}, "phases": {"wurtzite": {"search": "PET-MAD relaxed 51 starts, of which 51 kept this phase, and r²SCAN+rVV10 refined 2.", "r²SCAN+rVV10": {"a_A": 3.195, "c_A": 5.192, "c_over_a": 1.625, "mean_u": 0.377, "least_and_most_buckling_of_a_column_A": [0.59, 0.66], "volume_per_cation_site_A3": 22.94, "by_element": {"Ga": {"coordination": 4.0, "bond_A": 1.945, "bader_charge_e": 1.67}, "Zn": {"coordination": 4.0, "bond_A": 2.019, "bader_charge_e": 1.12}, "Ta": {"coordination": 4.0, "bond_A": 1.943, "bader_charge_e": 2.5}, "N": {"coordination": 4.0, "bond_A": 1.951, "bader_charge_e": -1.66}}}, "r²SCAN": {"a_A": 3.202, "c_A": 5.203}, "PBEsol": {"a_A": 3.199, "c_A": 5.202}, "LDA": {"a_A": 3.169, "c_A": 5.156}, "gap_eV": {"r²SCAN+rVV10": 2.07, "r²SCAN": 2.07, "PBEsol": 1.62, "LDA": 1.83, "HSE06": 2.98}}, "layered hexagonal (held flat)": {"r²SCAN+rVV10": {"a_A": 3.316, "c_A": 4.724, "c_over_a": 1.425, "mean_u": 0.5, "least_and_most_buckling_of_a_column_A": [0.0, 0.0], "volume_per_cation_site_A3": 22.5, "by_element": {"Ga": {"coordination": 3.5, "bond_A": 1.938, "bader_charge_e": 1.7}, "Zn": {"coordination": 3.3, "bond_A": 1.991, "bader_charge_e": 1.15}, "Ta": {"coordination": 4.2, "bond_A": 1.982, "bader_charge_e": 2.55}, "N": {"coordination": 3.5, "bond_A": 1.945, "bader_charge_e": -1.69}}}, "r²SCAN": {"a_A": 3.317, "c_A": 4.767}, "PBEsol": {"a_A": 3.32, "c_A": 4.744}, "LDA": {"a_A": 3.292, "c_A": 4.694}, "gap_eV": {"r²SCAN+rVV10": 1.78, "r²SCAN": 1.75, "PBEsol": 1.31, "LDA": 1.56, "HSE06": 2.6}, "last_filled_and_first_empty_levels'_shifts_from_the_wurtzite_phase_eV": {"HSE06": [0.37, -0.01]}}, "rock salt": {"search": "PET-MAD relaxed 51 starts, of which 51 kept this phase, and r²SCAN+rVV10 refined 2.", "r²SCAN+rVV10": {"a_A": 4.235, "volume_per_cation_site_A3": 19.0, "by_element": {"Ga": {"coordination": 5.9, "bond_A": 2.106, "bader_charge_e": 1.75}, "Ta": {"coordination": 5.8, "bond_A": 2.088, "bader_charge_e": 2.68}, "Zn": {"coordination": 5.9, "bond_A": 2.19, "bader_charge_e": 1.22}, "N": {"coordination": 5.9, "bond_A": 2.111, "bader_charge_e": -1.75}}}, "r²SCAN": {"a_A": 4.245}, "PBEsol": {"a_A": 4.244}, "LDA": {"a_A": 4.206}, "gap_eV": {"r²SCAN+rVV10": 1.17, "r²SCAN": 1.16, "PBEsol": 0.59, "LDA": 0.59, "HSE06": 2.02}, "last_filled_and_first_empty_levels'_shifts_from_the_wurtzite_phase_eV": {"HSE06": [0.13, -0.82]}}, "zinc blende": {"search": "PET-MAD relaxed 51 starts, of which 51 kept this phase, and r²SCAN+rVV10 refined 2.", "r²SCAN+rVV10": {"a_A": 4.514, "volume_per_cation_site_A3": 23.0, "by_element": {"Ga": {"coordination": 3.9, "bond_A": 1.944, "bader_charge_e": 1.65}, "Ta": {"coordination": 4.0, "bond_A": 1.944, "bader_charge_e": 2.5}, "Zn": {"coordination": 3.9, "bond_A": 2.016, "bader_charge_e": 1.11}, "N": {"coordination": 3.9, "bond_A": 1.951, "bader_charge_e": -1.64}}}, "r²SCAN": {"a_A": 4.524}, "PBEsol": {"a_A": 4.521}, "LDA": {"a_A": 4.48}, "gap_eV": {"r²SCAN+rVV10": 1.3, "r²SCAN": 1.31, "PBEsol": 0.9, "LDA": 1.08, "HSE06": 2.19}, "last_filled_and_first_empty_levels'_shifts_from_the_wurtzite_phase_eV": {"HSE06": [0.53, -0.25]}}}, "r²SCAN+rVV10_structure_of_the_wurtzite_phase": {"cell_A": [[9.584, 0.0, 0.0], [0.0, 11.067, 0.0], [0.0, 0.0, 10.384]], "fractional_positions": {"Ga": "0.9999 0.0020 0.0004; 0.1663 0.2489 0.0002; 0.9991 0.1680 0.2501; 0.1633 0.4152 0.2523; 0.0015 0.0013 0.4990; 0.1675 0.2505 0.4978; 0.9996 0.1674 0.7491; 0.1628 0.4124 0.7512; 0.9997 0.4985 0.0015; 0.1622 0.7527 0.0026; 0.0062 0.6628 0.2514; 0.1671 0.9185 0.2524; 0.9993 0.4967 0.5004; 0.1650 0.7528 0.4935; 0.9960 0.6632 0.7498; 0.1661 0.9227 0.7512; 0.3327 0.0018 0.9996; 0.4999 0.2496 0.0000; 0.3322 0.1679 0.2519; 0.4967 0.4116 0.2536; 0.4987 0.2487 0.4996; 0.3344 0.1665 0.7487; 0.3332 0.4932 0.0041; 0.5021 0.7530 0.9974; 0.3280 0.6636 0.2538; 0.4987 0.9238 0.2531; 0.4973 0.7552 0.4954; 0.5006 0.9236 0.7502; 0.6674 0.0019 0.0002; 0.8329 0.2489 0.0006; 0.6680 0.1679 0.2505; 0.6670 0.0014 0.4996; 0.8334 0.2502 0.4993; 0.6651 0.1679 0.7486; 0.8324 0.4154 0.7488; 0.6656 0.4962 0.9952; 0.8359 0.7518 0.9946; 0.8351 0.9232 0.2519; 0.6673 0.4919 0.5042; 0.8384 0.7528 0.5010; 0.6728 0.6641 0.7495; 0.8340 0.9189 0.7498", "Zn": "0.3325 0.0024 0.5007; 0.5029 0.4120 0.7512; 0.3329 0.4963 0.4956; 0.8392 0.4121 0.2535", "Ta": "0.3331 0.6664 0.7467; 0.6677 0.6662 0.2479", "N": "0.0011 0.9997 0.1876; 0.1658 0.2496 0.1871; 0.9992 0.1660 0.4382; 0.1597 0.4146 0.4372; 0.9997 0.0002 0.6882; 0.1665 0.2490 0.6879; 0.0000 0.1665 0.9370; 0.1660 0.4159 0.9389; 0.0050 0.5033 0.1855; 0.1679 0.7511 0.1883; 0.9991 0.6653 0.4389; 0.1603 0.9152 0.4368; 0.0003 0.4994 0.6902; 0.1639 0.7507 0.6887; 0.0004 0.6667 0.9375; 0.1657 0.9164 0.9396; 0.3329 0.0002 0.1875; 0.5004 0.2482 0.1879; 0.3326 0.1724 0.4356; 0.5062 0.4141 0.4375; 0.3327 0.9985 0.6956; 0.4995 0.2439 0.6857; 0.3329 0.1670 0.9387; 0.4989 0.4161 0.9455; 0.3328 0.4996 0.1909; 0.4986 0.7502 0.1877; 0.3333 0.6728 0.4394; 0.5071 0.9160 0.4365; 0.3252 0.5044 0.6957; 0.5039 0.7502 0.6873; 0.3328 0.6664 0.9372; 0.5005 0.9168 0.9392; 0.6668 0.9988 0.1875; 0.8330 0.2440 0.1854; 0.6679 0.1656 0.4379; 0.8332 0.4162 0.4452; 0.6683 0.9992 0.6885; 0.8331 0.2490 0.6890; 0.6661 0.1662 0.9372; 0.8334 0.4163 0.9383; 0.6604 0.5044 0.1864; 0.8356 0.7506 0.1872; 0.6678 0.6657 0.4357; 0.8336 0.9166 0.4385; 0.6714 0.5034 0.6888; 0.8347 0.7517 0.6883; 0.6673 0.6672 0.9397; 0.8336 0.9173 0.9385"}}, "run_times": ["one phase's search with PET-MAD, and its r²SCAN+rVV10 relaxations in our DFT code, 6 runs (96 atoms): 119 to 528 s each on 8 vCPUs (AMD EPYC, Intel Xeon).", "one route's r²SCAN+rVV10 relaxations and elastic bands in our DFT code, with starts and steps from PET-MAD (96 atoms): 1,329 s on 8 vCPUs (Intel Xeon).", "r²SCAN+rVV10 single points in our DFT code, with a search for lower electronic states and Bader charges (96 atoms): 930 s on 8 vCPUs (AMD EPYC).", "the phases, bands and saddle relaxed again in r²SCAN, in our DFT code, with steps from PET-MAD (96 atoms): 1,083 s on 8 vCPUs (Intel Xeon).", "r²SCAN single points in our DFT code, with a search for lower electronic states (96 atoms): 925 s on 8 vCPUs (Intel Xeon).", "the phases, bands and saddle relaxed again in PBEsol, in our DFT code, with steps from PET-MAD (96 atoms): 562 s on 8 vCPUs (Intel Xeon).", "PBEsol single points in our DFT code, with a search for lower electronic states (96 atoms): 309 s on 8 vCPUs (AMD EPYC).", "the phases, bands and saddle relaxed again in LDA, in our DFT code, with steps from PET-MAD (96 atoms): 685 s on 8 vCPUs (Intel Xeon).", "LDA single points in our DFT code, with a search for lower electronic states (96 atoms): 207 s on 8 vCPUs (Intel Xeon).", "HSE06 single points in our DFT code, with a search for lower electronic states (96 atoms): 83 s on one H100."]}